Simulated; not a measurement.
{"formula": "Ti4VSe8", "space_group": "C2/m", "property": "band gap", "method": {"name": "HSE06, without phonons or spin–orbit coupling", "program": "dft", "known_error": "In our tests on 44 magnetic insulators of 3d metals, HSE06 missed the measured gap, mostly an edge of absorption, by 0.7 eV on average, and was usually too wide."}, "notes": ["Whether the gap is direct is judged in the zone of the magnetic cell, which is twice as large as the crystal's primitive cell and folds its bands.", "HSE06 can open a false gap in a magnetic chalcogenide, pnictide or intermetallic compound of V, Cr, Fe, Co or Ni that is really a metal, or make a real gap far too wide: in one of our tests three times the measured one.", "The remaining notes are on the crystal's structure and ground state.", "Without a U, r²SCAN can turn an insulating sulfide or selenide with moments into a metal, as r²SCAN did GaV₄S₈ in our tests, though most such metals had no gap in HSE06 either.", "r²SCAN can give a metal moments that are too large, or that the real one lacks, and can choose the wrong order."], "structure": {"cell": {"a": 12.243, "b": 7.189, "c": 8.658, "beta": 134.29}, "sites": [["Ti", "4g", 0, 0.2642, 0], ["Ti", "4i", 0.2575, 0, 0.51], ["V", "2c", 0, 0, 0.5], ["Se", "4i", 0.0344, 0, 0.8309], ["Se", "4i", 0.4561, 0, 0.1675], ["Se", "8j", 0.2086, 0.2494, 0.6696]], "relaxed_in": "r²SCAN", "starting_structure": "a guess, made by putting other elements into another crystal's structure, and relaxing or resizing it with learned potentials"}, "values": {"band_gap_eV": 0.08, "gap_type": "indirect", "least_direct_gap_eV": 0.2}, "ground_state": {"method": "r²SCAN", "program": "dft", "energy_above_hull_meV_per_atom": 0, "band_gap_eV": 0.0, "magnetic_order": "antiferromagnetic"}, "run_times": {"this_property": ["HSE06 single point with band energies, 3 runs (26 atoms, 36 k-points, spin-polarised): from 3.3 min (bands at 4 k-points) to 3.9 min (bands at 9 k-points) on 32 vCPUs (AMD EPYC), summing to 11 min.", "PBEsol+U single point, 6 runs (26 atoms, 4 k-points, spin-polarised): 22 to 26 s each on 4 vCPUs (AMD EPYC), summing to 2.5 min.", "PBEsol+U search for the lowest filling of the orbitals (26 atoms, 4 k-points, spin-polarised, light settings): 13 min on 4 vCPUs (AMD EPYC).", "Together these used 6.7 vCPU-hours."]}}